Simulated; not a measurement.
{"formula": "Ta4AlC3", "space_group": "P6_3/mmc", "property": "the elastic constants, and the bulk, shear and Young's moduli", "method": {"name": "small strains, starting from the crystal as relaxed in rev-vdW-DF2", "program": "VASP 6.6.1", "run_in": "rev-vdW-DF2", "as_run": ["VASP strained the relaxed crystal, in rev-vdW-DF2."], "in_general": "The cell is strained slightly along each independent direction, its atoms are relaxed, and the elastic constants are read from the stresses, in the ground state's own method and magnetic order. The moduli are Hill's means for a dense polycrystal at 0 K. They say how a perfect crystal gives at first, and nothing of when it yields or breaks. Our DFT code, VASP or ABINIT gives the forces and stresses, and our own scripts fit the constants to them. Outside our DFT code they also relax the atoms, and they correct VASP's stress for its cutoff.", "caveats": ["Two forms have this group. This is β, with some Ta in trigonal prisms of C, and α is calculated apart."]}, "notes": ["VASP strained the relaxed crystal, in rev-vdW-DF2."], "values": {"bulk_modulus_in_GPa": 244, "shear_modulus_in_GPa": 151, "Young's_modulus_in_GPa": 376}, "structure": {"cell": {"a": 3.09, "c": 24.627}, "sites": [["Ta", "4f", "1/3", "2/3", 0.0547], ["Ta", "4f", "1/3", "2/3", 0.6594], ["Al", "2c", "1/3", "2/3", 0.25], ["C", "2a", 0, 0, 0], ["C", "4e", 0, 0, 0.1103]], "relaxed_in": "rev-vdW-DF2", "starting_structure": "a calculated one from the Materials Project"}, "notes_on_the_results": {"notes": ["Elastic constants in GPa (atoms relaxed under strains of about 2%, x along a and y in the plane of a and b): C₁₁ = 462, C₁₂ = 136, C₁₃ = 145, C₃₃ = 421, C₄₄ = 144.", "A polycrystal, by Hill's mean: bulk modulus 244 GPa, shear modulus 151 GPa, Young's modulus 376 GPa, Poisson's ratio 0.24."]}, "run_times": {"this_calculation": ["The learned potential PET-OMat, finite-difference Hessian to precondition DFT's relaxation, 4 runs (16 atoms): 8 to 9 s each on 4 vCPUs (AMD EPYC), summing to 34 s.", "VASP, rev-vdW-DF2 relaxation in a fixed cell for the elastic constants, 4 runs (16 atoms, 1,083 k-points): from 7.4 min (3 steps) to 27 min (4 steps) on 32 vCPUs, summing to 69 min.", "Together these used 37 vCPU-hours."]}}